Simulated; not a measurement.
{"formula": "Rb2Na2ZrTe4", "space_group": "C222", "property": "relaxed structure and formation energy", "method": {"name": "r²SCAN+rVV10", "program": "dft"}, "notes": ["A learned potential took the relaxation's first steps, and DFT finished it. No distortion of lower symmetry was looked for, except any that an order of spins or orbitals brings, so the crystal may be unstable against one.", "The values with spin–orbit coupling rest on a further run, with no atom moved. All the others leave it out.", "The hull is built from a list of measured and predicted phases of these elements, in the same method. Most of those were relaxed by a learned potential and then loosely by DFT, which in a few left the potential's cell as it was.", "In our tests the cohesive energies of 22 transition metals missed by 0.4 eV per atom on average, and a compound carries its elements' errors in proportion.", "A label such as Na1 counts that element's sites, in the structure's order.", "The formation energy is relative to bcc Rb, bcc Na, ω-Zr (lower in r²SCAN+rVV10 than its usual form) and trigonal Te.", "Our list of phases has no other structure of this formula, so none was compared.", "The gap in r²SCAN+rVV10 is typically 20 to 30% too narrow, by our tests."], "structure": {"cell": {"a": 7.065, "b": 14.867, "c": 7.008}, "sites": [["Rb", "4k", 0.25, 0.25, 0.2534], ["Na", "2a", 0, 0, 0], ["Na", "2c", 0.5, 0, 0.5], ["Zr", "2b", 0, 0.5, 0], ["Te", "8l", 0.2193, 0.3868, 0.78]], "relaxed_in": "r²SCAN+rVV10", "before_relaxation": {"source": "a calculated one, made by putting other elements into a structure from the Materials Project or the Crystallography Open Database and relaxing it with the learned potential PET-OMat", "space_group": "C222", "cell": {"a": 7.193, "b": 15.229, "c": 7.215}, "sites": [["Rb", "4k", 0.25, 0.25, 0.2383], ["Na", "2a", 0, 0, 0], ["Na", "2c", 0.5, 0, 0.5], ["Zr", "2b", 0, 0.5, 0], ["Te", "8l", 0.2152, 0.3886, 0.7844]]}}, "values": {"formation_energy_eV_per_atom": -1.124, "energy_above_hull_meV_per_atom": 60, "cohesive_energy_eV_per_atom": 3.34, "band_gap_eV": 1.93, "gap_is_direct": true, "least_direct_gap_eV": 1.93, "density_g_per_cm3": 3.69, "volume_Å3_per_atom": 40.9, "magnetic_order": "none", "formation_energy_with_spin_orbit_eV_per_atom": -1.119, "band_gap_with_spin_orbit_eV": 1.9, "least_direct_gap_with_spin_orbit_eV": 1.9, "dimensions_of_bonding": 3, "is_polar": false, "nearest_neighbours_Å": {"Zr–Te": 2.76, "Na–Te": 3.01, "Rb–Te": 3.9}, "neighbours": {"Rb": "8 Te (4 at 3.90, 2 at 4.22 and 2 at 4.27 Å) [distorted RbTe₈ cube]", "Na1": "4 Te at 3.02 Å and 2 Zr at 3.53 Å [NaTe₄ tetrahedron, angles 98 to 119°]", "Na2": "4 Te at 3.01 Å and 2 Zr at 3.50 Å [NaTe₄ tetrahedron, angles 99 to 118°]", "Zr": "4 Te at 2.76 Å and 4 Na (2 at 3.50 and 2 at 3.53 Å) [ZrTe₄ tetrahedron, angles 105 to 112°]", "Te": "1 Zr at 2.76 Å, 2 Na at 3.01 and 3.02 Å and 4 Rb (2 at 3.90, 1 at 4.22 and 1 at 4.27 Å)"}, "lowest_mixture_of_other_formulas": [{"formula": "RbNaTe", "space_group": "Pnma", "share_of_atoms": 0.333, "formation_energy_eV_per_atom": -1.207, "structure_is_by_analogy": true}, {"formula": "Na2ZrTe3", "space_group": "C2/m", "share_of_atoms": 0.333, "formation_energy_eV_per_atom": -1.127, "structure_is_by_analogy": true}, {"formula": "Rb2ZrTe3", "space_group": "P2_1/c", "share_of_atoms": 0.333, "formation_energy_eV_per_atom": -1.218, "structure_is_from": "the Materials Project"}], "energy_above_that_mixture_meV_per_atom": 60}, "notes_on_the_results": {"notes": ["Through its 4 Te, each Na shares edges with 2 Zr, and corners with 4 Na (Na–Te–Na 111°). Through its 4 Te, Zr shares edges with 4 Na. That count leaves out Rb.", "No moments survive from a start with parallel spins.", "The band gap is direct, at the zone-boundary point k = (0, 0, 0.5). Here k is in the reciprocal axes of the conventional cell."], "on_the_method": {"known_error": "On compounds with a large volume per atom in our tests, it missed measured formation enthalpies by 0.06 eV per atom and volumes by 1.7% on average. Its competing phases and elements may have used any of our builds. Put on one zero, their energies agreed within 0.13 meV per atom in nine of ten, but about one magnetic run in fifty ended in another state."}}, "run_times": {"relaxation_and_ground_state": ["The learned potential PET-MAD, first guess at the structure, which DFT may not use (9 atoms): 14 s on 4 vCPUs (Intel Xeon).", "r²SCAN+rVV10 single point, 2 runs (9 atoms): 11 s (16 k-points) and 32 s (36 k-points, spin-polarised) on 4 vCPUs (Intel Xeon).", "r²SCAN+rVV10 relaxation (9 atoms, 36 k-points, 6 steps): 33 s on 4 vCPUs (Intel Xeon).", "r²SCAN+rVV10 relaxation (9 atoms, 120 k-points, 2 steps): 17 s on 16 vCPUs (Intel Xeon).", "r²SCAN+rVV10 single point with band energies (9 atoms, 36 k-points, bands at 52 k-points): 6 s on 16 vCPUs (AMD EPYC).", "r²SCAN+rVV10 single point with band energies (9 atoms, 36 k-points, bands at 13 k-points): 23 s on 4 vCPUs (Intel Xeon).", "r²SCAN+rVV10+SOC single point with band energies (9 atoms, 16 k-points, bands at 9 k-points): 15 s on 16 vCPUs (Intel Xeon).", "Together these used 18 vCPU-minutes."]}}